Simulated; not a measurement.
{"formula": "AcGaO3", "space_group": "Pm-3m", "property": "Bader charges", "method": {"name": "r²SCAN, with Bader's analysis of the density", "program": "our DFT code", "known_error": "In our tests on over 100 crystals, our DFT code's and VASP's mean charges of an element differed by 0.01 e in the median, and by about 0.3 e at most, in perchlorates, where our DFT code's match a calculation with all the electrons."}, "notes": ["A Bader charge is not an oxidation state: in a salt it's usually smaller, and in an alloy it also counts how the atoms share the space.", "Our own script averages the atoms' charges, and gives any maximum of the density on a bond between two like atoms of a non-metal or metalloid to those atoms.", "The values leave out spin–orbit coupling.", "The remaining notes are on the crystal's structure and ground state.", "The gap in r²SCAN is typically 20 to 30% too narrow, by our tests."], "structure": {"cell": {"a": 3.944}, "sites": [["Ga", "1a", 0, 0, 0], ["Ac", "1b", 0.5, 0.5, 0.5], ["O", "3d", 0.5, 0, 0]], "relaxed_in": "r²SCAN", "starting_structure": "a calculated one from the Materials Project"}, "values": {"mean_charges_e": {"Ga": 2.0, "Ac": 2.29, "O": -1.43}, "mean_basin_volumes_Å3": {"Ga": 6.5, "Ac": 19.6, "O": 11.7}}, "ground_state": {"method": "r²SCAN", "program": "our DFT code", "energy_above_hull_meV_per_atom": 0, "magnetic_order": "none"}, "run_times": {"this_property": ["Our DFT code, r²SCAN single point with Bader charges (5 atoms, 686 k-points): 9 s on 4 vCPUs (Intel Xeon)."]}}